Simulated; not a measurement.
{"material": "amorphous Ge₄₁Se₅₉", "family": "selector and phase-change alloys", "design": {"base": "Ge", "second": "Se", "second_percent": 59, "third": null, "third_percent": 0, "fourth": null, "fourth_percent": 0}, "nominal_atomic_percent": {"Ge": 41.0, "Se": 59.0}, "method": "One cell of this glass, which learned potentials quenched from the melt and DFT then relaxed. One cell's values scatter about the glass's. The melts were cooled under a load, which was chosen to bring six trial glasses near their measured densities. So fast a quench leaves more disorder than a real glass has, and the composition may really crystallise or unmix. VASP then calculated the cells in r²SCAN+rVV10 at one k-point, without spin. A cell counts as relaxed if no force is over 0.15 eV/Å. A learned potential proposes how the ions follow a strain or a field, and directions in which it slides are pinned. That can leave one cell's modulus a fifth too high. The moduli are Voigt's averages, an upper bound. Neighbours are counted within 0.4 Å of the sum of their covalent radii but not across four-membered rings, and their means are over the atoms. The mean bond length averages each kind of bond's median. The formation energy is from the elements' crystals and molecules, whose runs had their own cutoff and k-meshes, with no correction. The electrons' responses are plain r²SCAN's. The spectrum is of independent electrons on a finer mesh, with the empty bands raised by HSE06's shift. Tauc's line is fitted where α is 100,000 to 400,000 per cm. The index is at 1550 nm, from that spectrum alone. The index leaves out the defects' absorption, below the Tauc gap or under 0.25 eV in r²SCAN. A nearly gapless cell's index can be a fifth from the others'.", "check_against_measurements": {"summary": "Against measurements on chalcogenide films and glasses, this method's mean error, and its root-mean-square error in a change, were: density 3% low and 4% (32 cases, and 1 with no value); Young's modulus 14% low and 20% (32 cases); index 7% high and 11% (18 cases); dielectric constant κ 4% high and 24% (8 cases, and 2 with no value); Tauc gap 22% low and 29% (27 cases). Over amorphous materials of all sorts, they were 1% high and 2% for 50 bond lengths, and 1% high and 13% for 53 coordination numbers. Between like materials the Tauc gap did no better than predicting no change. There were too few cases to judge dielectric constant κ. No formation energy or thermal conductivity was compared.", "properties": {"density": {"bar": "met", "least_change_taken_as_resolved": "10%"}, "Young's modulus": {"bar": "missed, with an error in a change of 20%, against a bar of 13% and 44% for predicting no change", "least_change_taken_as_resolved": "22%"}, "refractive index": {"bar": "missed, with an error in a change of 11%, against a bar of 3.5% and 22% for predicting no change", "least_change_taken_as_resolved": "13%"}, "mean bond length": {"bar": "missed, with an error in a change of 2.7% among films, against a bar of 2% and 22% for predicting no change", "least_change_taken_as_resolved": "4%"}, "mean coordination number": {"bar": "missed, with an error in a change of 13% (15% among films), against a bar of 10% and 69% for predicting no change", "least_change_taken_as_resolved": "17%"}}, "failed": {"Tauc gap, between like materials": "an error in a change of 29%, against a bar of 9% and 24% for predicting no change"}}, "atoms_in_the_cell": {"Ge": 41, "Se": 59}, "density_g_per_cm3": 4.43, "youngs_modulus_gpa": 20.277, "mean_coordination": 2.8, "mean_bond_length_angstrom": 2.41, "formation_energy_ev_per_atom": -0.173, "bulk_modulus_gpa": 15.731, "shear_modulus_gpa": 7.889, "failures": [], "structure_from_the_learned_potential": {"cubic_cell_side_angstrom": 14.003, "positions_angstrom": {"Ge": [[7.831, 4.542, 8.506], [11.382, 2.632, 12.577], [12.072, 11.245, 7.415], [0.798, 12.505, 9.153], [10.766, 6.234, 12.818], [6.011, 7.777, 4.269], [1.364, 2.025, 9.58], [8.188, 1.254, 9.702], [8.871, 2.979, 5.316], [3.103, 9.763, 3.014], [0.187, 4.349, 7.073], [12.318, 0.921, 7.612], [4.026, 0.754, 9.627], [3.008, 4.452, 4.618], [5.404, 12.01, 9.585], [13.786, 9.215, 9.451], [6.55, 4.076, 5.07], [4.573, 10.359, 6.15], [12.644, 8.749, 0.558], [6.583, 5.465, 11.734], [3.658, 13.754, 2.433], [10.239, 6.668, 2.151], [9.172, 13.465, 12.673], [4.401, 2.109, 2.826], [3.524, 5.798, 12.527], [13.606, 8.799, 2.959], [10.731, 0.857, 1.448], [10.642, 2.21, 3.535], [7.848, 0.711, 2.561], [13.538, 4.874, 4.201], [13.565, 7.743, 6.727], [9.862, 13.484, 5.653], [0.556, 12.105, 1.686], [7.361, 8.065, 8.44], [1.177, 7.898, 13.234], [4.318, 8.631, 10.973], [5.68, 13.244, 13.938], [8.386, 10.184, 5.925], [6.963, 10.922, 11.202], [13.104, 0.599, 0.612], [8.965, 8.843, 13.557]], "Se": [[9.281, 2.753, 7.851], [2.901, 11.339, 4.803], [4.519, 8.012, 6.065], [2.533, 0.93, 7.798], [1.246, 5.461, 12.653], [8.287, 8.039, 4.91], [1.444, 6.338, 6.745], [1.807, 7.84, 3.349], [5.389, 9.25, 2.517], [3.747, 12.885, 11.032], [6.118, 12.89, 2.277], [12.341, 6.22, 0.628], [10.824, 0.62, 11.374], [13.63, 2.496, 13.284], [3.866, 10.675, 8.375], [6.05, 0.087, 8.438], [13.784, 13.042, 6.887], [12.041, 4.658, 6.216], [2.502, 10.911, 1.012], [4.376, 6.179, 10.299], [6.492, 11.554, 5.545], [7.812, 0.736, 5.234], [3.669, 0.392, 0.029], [7.12, 0.661, 12.679], [10.27, 13.313, 7.979], [6.064, 5.232, 7.112], [1.018, 2.935, 5.342], [0.744, 0.395, 2.354], [6.068, 5.633, 3.29], [8.712, 6.244, 0.039], [9.01, 9.963, 8.156], [3.262, 2.565, 10.929], [12.308, 3.537, 2.596], [5.838, 10.956, 13.286], [12.207, 7.992, 4.798], [2.78, 3.73, 2.262], [5.144, 4.405, 13.447], [6.593, 2.74, 2.083], [13.858, 0.43, 10.386], [12.577, 11.218, 9.935], [4.682, 2.537, 5.257], [10.845, 8.36, 11.904], [3.766, 7.997, 13.449], [11.823, 0.616, 4.933], [9.11, 6.397, 9.032], [7.055, 8.577, 10.997], [9.225, 11.582, 11.234], [13.461, 12.447, 13.622], [9.734, 2.665, 0.228], [10.358, 9.133, 1.707], [9.939, 11.402, 4.57], [0.146, 4.014, 9.39], [11.032, 4.522, 11.192], [1.494, 9.114, 11.05], [6.769, 3.32, 10.261], [13.507, 11.139, 3.534], [0.704, 9.77, 7.286], [9.827, 12.716, 0.783], [12.361, 7.444, 8.772]]}}, "structure_relaxed_by_dft": {"cubic_cell_side_angstrom": 14.199, "positions_angstrom": {"Ge": [[7.984, 4.64, 8.838], [11.45, 2.806, 12.674], [12.439, 11.079, 7.33], [0.732, 12.612, 9.109], [10.924, 6.445, 13.041], [6.13, 7.874, 4.389], [1.209, 2.012, 9.637], [8.75, 1.262, 9.487], [9.205, 3.092, 5.46], [3.211, 9.924, 3.101], [0.184, 4.413, 7.068], [12.632, 0.881, 7.649], [3.845, 0.62, 9.829], [3.208, 4.47, 4.849], [5.21, 12.089, 9.829], [13.881, 9.204, 9.586], [6.822, 4.166, 5.319], [4.604, 10.427, 6.32], [12.855, 8.913, 0.562], [6.7, 5.434, 11.929], [3.731, 14.055, 2.585], [10.48, 6.764, 2.231], [9.075, 13.812, 12.674], [4.615, 2.177, 2.933], [3.639, 5.797, 12.75], [13.916, 8.933, 2.91], [10.998, 0.786, 1.29], [10.694, 2.18, 3.381], [8.044, 0.719, 2.812], [13.864, 4.777, 4.062], [13.716, 7.746, 6.712], [10.008, 13.769, 5.828], [0.686, 12.328, 1.612], [7.336, 8.218, 8.688], [1.175, 7.858, 13.361], [4.393, 8.708, 11.224], [5.755, 13.545, 0.054], [8.413, 10.379, 6.122], [6.885, 11.171, 11.405], [13.304, 0.556, 0.364], [9.172, 9.053, 13.892]], "Se": [[9.73, 3.153, 8.106], [2.931, 11.408, 4.971], [4.596, 8.068, 6.158], [2.452, 0.929, 7.912], [1.364, 5.402, 12.899], [8.385, 8.247, 5.058], [1.46, 6.416, 6.795], [1.911, 7.975, 3.327], [5.494, 9.351, 2.627], [3.51, 12.955, 11.255], [6.164, 13.163, 2.406], [12.545, 6.362, 0.627], [10.682, 0.876, 11.318], [13.737, 2.447, 13.147], [3.864, 10.58, 8.564], [5.838, 14.111, 8.713], [13.903, 13.087, 6.81], [12.305, 4.808, 6.089], [2.699, 11.135, 1.095], [4.51, 6.257, 10.529], [6.488, 11.717, 5.766], [7.991, 0.861, 5.526], [3.683, 0.396, 0.139], [7.037, 0.798, 12.876], [10.5, 13.687, 8.164], [6.242, 5.288, 7.363], [1.129, 2.956, 5.445], [0.669, 0.458, 2.202], [6.304, 5.702, 3.486], [8.894, 6.434, 0.108], [9.028, 10.093, 8.355], [3.045, 2.467, 11.102], [12.593, 3.414, 2.549], [6.01, 11.251, 13.602], [12.45, 8.182, 4.743], [3.023, 3.887, 2.461], [5.201, 4.335, 13.627], [6.857, 2.74, 2.195], [13.799, 0.366, 10.238], [12.724, 11.282, 9.914], [4.922, 2.58, 5.385], [10.944, 8.57, 12.093], [3.755, 8.014, 13.687], [11.886, 0.586, 4.839], [9.069, 6.61, 9.448], [7.07, 8.815, 11.276], [9.062, 12.036, 11.089], [13.821, 12.562, 13.691], [9.911, 2.706, 0.209], [10.609, 9.253, 1.838], [9.973, 11.636, 4.809], [14.194, 4.006, 9.385], [11.186, 4.766, 11.371], [1.469, 8.999, 11.072], [7.034, 3.322, 10.56], [13.767, 11.304, 3.408], [0.629, 9.808, 7.4], [9.909, 12.955, 0.477], [12.404, 7.527, 8.706]]}}, "run_times": ["melt and quench on a learned NEP in LAMMPS, and an anneal on PET-MAD-S 1.6, 6 runs (100 atoms): 1,104 to 1,152 s each on 4 vCPUs (AMD EPYC).", "r²SCAN+rVV10 relaxation in VASP, 6 runs (100 atoms): 402 to 2,076 s each on 16 vCPUs (AMD EPYC, Intel Xeon).", "r²SCAN response to a field in VASP, 4 runs (100 atoms): 1,313 to 1,705 s each on 16 vCPUs (AMD EPYC).", "r²SCAN+rVV10 force constants in VASP, 4 runs (100 atoms): 468 to 787 s each on 16 vCPUs (AMD EPYC).", "r²SCAN+rVV10 elastic constants in VASP, 6 runs (100 atoms): 638 to 1,880 s each on 16 vCPUs (AMD EPYC, Intel Xeon).", "HSE06 levels in VASP, 4 runs (100 atoms): 142 to 211 s each on 16 vCPUs (AMD EPYC).", "r²SCAN optical spectrum in VASP, 4 runs (100 atoms): 346 to 645 s each on 16 vCPUs (AMD EPYC, Intel Xeon)."]}